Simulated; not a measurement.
{"formula": "NaErP2S6", "space_group": "P-1", "property": "band gap", "method": {"name": "HSE06, without phonons or spin–orbit coupling", "program": "our DFT code", "known_error": "In our tests on six semiconductors with 4f electrons in the core, HSE06's gap was narrower than the measured one, mostly an edge of absorption, by 0.35 eV on average and by up to 0.6."}, "notes": ["Real 4f levels can lie within the gap, and absorb light below it.", "Coordinates of k are in the reciprocal axes of the conventional cell.", "The remaining notes are on the crystal's structure and ground state.", "Er is calculated as trivalent, with its 4f electrons held in the core, so their moment and levels are left out. Its PAW file is pslibrary's, regenerated with an added f projector that was set by agreement with VASP."], "structure": {"cell": {"a": 6.901, "b": 7.11, "c": 9.154, "alpha": 86.94, "beta": 88.1, "gamma": 87.94}, "sites": [["Na", "2i", 0.032, 0.1039, 0.2235], ["Er", "2i", 0.4754, 0.6189, 0.2469], ["P", "2i", 0.1498, 0.5386, 0.5268], ["P", "2i", 0.4339, 0.8922, 0.9351], ["S", "2i", 0.1532, 0.5325, 0.7479], ["S", "2i", 0.1987, 0.7903, 0.4256], ["S", "2i", 0.2054, 0.7984, 0.0596], ["S", "2i", 0.3337, 0.3362, 0.4474], ["S", "2i", 0.3573, 0.3188, 0.0614], ["S", "2i", 0.3715, 0.0219, 0.7412]], "relaxed_in": "r²SCAN", "starting_structure": "a calculated one from the Materials Project"}, "values": {"band_gap_eV": 3.57, "gap_type": "indirect", "valence_top_at": "zone-boundary point k = (0.5, 0.5, 0)", "conduction_bottom_at": "zone-boundary point k = (0.5, 0, 0.5)", "least_direct_gap_eV": 3.61, "least_direct_gap_at": "zone-boundary point k = (0.5, 0.5, 0)"}, "ground_state": {"method": "r²SCAN", "program": "our DFT code", "energy_above_hull_meV_per_atom": 0, "band_gap_eV": 2.92, "magnetic_order_without_4f_moments": "none"}, "run_times": {"this_property": ["Our DFT code, HSE06 single point with band energies (20 atoms, 24 k-points, bands at 6 k-points): 4.5 min on 32 vCPUs (AMD EPYC)."]}}